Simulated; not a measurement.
{"formula": "RbClO3", "space_group": "R3m", "property": "lattice thermal conductivity", "of": {"temperature_K": 600}, "method": {"name": "the phonons' Boltzmann equation with three-phonon, four-phonon and isotope scattering, and wave-like tunnelling between branches, on forces from r²SCAN", "program": "The DFT code, phono3py 4.13 and FourPhonon 1.3, with our own scripts for the force constants", "known_error": "In our tests near 300 K, some in PBEsol, crystals that were too anharmonic for this method or had imaginary modes came out at 0.3 to 4 times the measured value."}, "notes": ["Wavevectors q are in the reciprocal axes of the conventional cell.", "The remaining notes are on the crystal's structure and ground state.", "The gap in r²SCAN is typically 20 to 30% too narrow, by our tests."], "caution": "Some of these results are doubtful; see the notes after them.", "values": {"conductivity_W_per_m_K": null}, "structure": {"cell": {"a": 6.077, "c": 8.113}, "sites": [["Rb", "3a", 0, 0, 0], ["Cl", "3a", 0, 0, 0.4665], ["O", "9b", 0.1314, 0.8686, 0.3961]], "relaxed_in": "r²SCAN", "starting_structure": "a measured one from the Crystallography Open Database"}, "ground_state": {"method": "r²SCAN", "program": "dft", "energy_above_hull_meV_per_atom": 97, "magnetic_order": "none"}, "notes_on_the_results": {"notes": ["The conductivity isn't settled, since the calculation gives its phonons a mean width of 41.8% of their frequencies, counting none as over 100%, which is too wide for the method, whose limit is 8%. That width may be the method's error, since the crystal has stiff bonds, with phonons up to 1019 cm⁻¹, and where such bonds swing, as in a molecular ion, this method can overstate four-phonon scattering. Without four-phonon scattering, whose calculated rates are unsure once they are so high, the mean width would be 6.0%. The fitted force constants give no imaginary phonon.", "The solution itself came to 0.71 W/(m K), as a mean over directions. That and the figures below may be far off, and count as no values. In our tests, crystals that were too anharmonic mostly came out at 0.4 to 0.9 times their measured conductivities, but CuI at 4 times. The force constants were fitted to the forces in 166 randomly displaced supercells, with Born charges found by perturbation theory with r²SCAN.", "By direction, the solution came to 0.87 W/(m K) in the plane of a and b, and 0.39 along c.", "The heat capacity is 2.16 MJ/(m³ K). In displacements as large as classical thermal motion's, the cubic forces are 22% of the harmonic ones. The strongest bonds set that figure, which says little of a loosely held atom. Over all the modes, most of which carry little heat, the phonons' widths are on average 41.8% of their frequencies, and would be 6.0% without four-phonon scattering. Four-phonon collisions make 42% of the scattering of those that carry the heat.", "Half of the heat is carried by phonons below 39 cm⁻¹, and nine tenths below 86, in a spectrum that reaches 1019 and whose widest gap runs from 155 to 477. Half is carried by free paths of over 1.8 nm, in modes that hold 1.2% of the heat capacity. Half is carried by phonons that are faster than 1.9 km/s, and half by those that live longer than 0.84 ps. These medians follow whichever modes still carry the heat, so more scattering can raise them. Those figures are of the mean over directions. In the worst one, half of the heat is carried by modes that hold 0.37% of the heat capacity, and the carriers' velocities have a median component that way of 1.5 km/s, and their lifetimes a median of 1.2 ps. In the best, those are 0.80%, 1.5 km/s and 0.75 ps.", "By frequency, in steps of 20 cm⁻¹ from zero, the shares of the heat are 22, 30, 25, 11, 4, 2 and 1%, with 4% above 140. By branch, counted from the lowest at each wavevector, the first 6 carry 24, 31, 33, 3, 1 and 2%, and the other 9 together 5%.", "These are the 8 modes with the largest shares of the heat on this mesh of 2,541 wavevectors, each with its number of equivalent wavevectors, its frequency, speed and lifetime, and their joint share: branch 3 at q = (0, 0, 1/7), ×2, 17 cm⁻¹, 2.8 km/s, 10 ps, 3.4%; branch 3 at q = (1/11, 0, 0), ×6, 20 cm⁻¹, 3.4 km/s, 2.7 ps, 3.3%; branch 2 at q = (1/11, 0, 0), ×6, 11 cm⁻¹, 2.0 km/s, 7.4 ps, 3.2%; branch 3 at q = (1/11, 0, 1/7), ×6, 27 cm⁻¹, 3.2 km/s, 3.0 ps, 3.1%; branch 3 at q = (0, 1/11, 1/7), ×6, 29 cm⁻¹, 3.4 km/s, 1.8 ps, 2.0%; branch 3 at q = (1/11, 1/11, 1/7), ×12, 39 cm⁻¹, 3.2 km/s, 1.1 ps, 1.8%; branch 1 at q = (1/11, 0, 0), ×6, 10 cm⁻¹, 2.1 km/s, 3.5 ps, 1.6%; branch 2 at q = (0, 1/11, 1/7), ×6, 13 cm⁻¹, 1.6 km/s, 6.6 ps, 1.6%. The modes nearest Γ also stand for the longer waves that the mesh misses, so their shares, and those of the lowest frequencies, depend on the mesh. The four-phonon rates are sampled at random, so the lifetime and share of a mode that is scattered mostly that way can be far off.", "It would be 37% higher without four-phonon scattering, the same with one isotope of each element, and the same by relaxation times, which treat every collision as resisting the flow. Tunnelling between modes gives 74% of it, or 0.53 W/(m K), which is left out of the shares of the heat above. Our own correction for the longest sound waves, which phono3py's mesh samples poorly, gives 3% of the conductivity. In grains of 100 nm, whose walls scatter every phonon, it is 0.70 W/(m K), or 99% as much. That includes 0.53 W/(m K) of tunnelling, which was calculated again with the walls' scattering added to the modes' widths. Of the heat in those grains, tunnelling aside, half is carried below 40 cm⁻¹ and nine tenths below 87, and the lowest three branches carry 88%. With tunnelling, the conductivity within such a grain is 0.86 W/(m K) along a, 0.86 along b and 0.38 along c. Tunnelling isn't calculated again for the mean values without four-phonon scattering and with one isotope of each element, but is held at 0.53 W/(m K).", "By the fitted force constants, the lowest optical mode at Γ is 79 cm⁻¹, moving the atoms mostly along c, with 49% of its kinetic energy on Rb, 29% on O and 21% on Cl; and the lowest mode of the waves that double the cell, at q = (0, 1/2, 1), is 49 cm⁻¹, with 77% of its kinetic energy on Rb and 15% on O. A mode can be low because its atoms are heavy, so these shares needn't show which atom is held most loosely.", "At 600 K its phonons are strongly damped. Heat then also shifts their frequencies, which is left out, and can change the value by a third or more. The widths and the four-phonon share may be too high, and the conductivity too low, since the crystal has stiff bonds, with phonons up to 1019 cm⁻¹, and where such bonds swing, as in a molecular ion, this method can overstate four-phonon scattering.", "A separate calculation of its harmonic spectrum, by frozen waves, found no imaginary mode at its own wavevectors.", "The remaining notes are on the crystal's structure and ground state.", "Learned potentials relaxed some other structures of this formula and put them higher, and DFT didn't calculate them, so one may still be lower."]}, "run_times": {"this_property": ["Drawing of randomly displaced supercells: 1 s on 4 vCPUs (AMD EPYC).", "r²SCAN single point, 170 runs: from 5 s (20 atoms, 2×2×2 k-mesh) to 24 s (30 atoms, 18 k-points) on 4 vCPUs (AMD EPYC), summing to 26 min.", "r²SCAN DFPT permittivity and Born charges with their ground state (5 atoms, 108 k-points, further k-points of its own for the field's response): 7 s on 4 vCPUs (AMD EPYC).", "phono3py and FourPhonon, phonon Boltzmann transport with three-phonon scattering and randomly sampled four-phonon processes, after a fit of force constants to given forces (5 atoms, 2,541 three-phonon q-points): 5.3 min on 16 vCPUs (AMD EPYC).", "Together these used 3.2 vCPU-hours."]}}